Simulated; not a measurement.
{"formula": "Zr6PdAl2", "space_group": "P-62m", "property": "orbital make-up of the electronic states", "method": {"name": "r²SCAN, with Löwdin's projections of the states", "program": "our DFT code", "known_error": "In our tests on 61 crystals, our DFT code and VASP agreed within 0.05 eV on a centre and 1 point on a share nine times in ten, but another choice of orbitals often changes a share by 10 to 60% of itself, and typically moves a centre by 0.1 eV, or by 0.3 for an early metal's d and 0.7 for a metal's p."}, "notes": ["Our DFT code projects the states on free atoms' orbitals, made orthogonal by Löwdin's method, and our own script averages over energy, so counts and shares are approximate.", "A shell's centre is the mean energy of the middle 80% of its filled states, over all its element's atoms, and its marks are the means around their 10% and 90% points. Its count includes its share of the bonds, so a formally empty shell has one too.", "Energies are from the Fermi level, and states are counted down to −12 eV, or −17 for Zr 4d and Al 3p. A shell may have gaps between its marks, so its centre is a mean and needn't be a level. Weight in a distant band can pull a mark far out, and the centre too.", "Densities of states are of both spins, and are converged to about 5%, except beside narrow peaks and in dips. Those at the Fermi level are averaged over about 0.1 eV, so beside a steep edge they take in its tail.", "The rest of the states lies in shells that aren't named, such as most elements' outer s, or in no orbital, as between the atoms. Most metals' empty p shells aren't projected on, so their neighbours' counts and shares take in part of that weight."], "values": {"filled_shells": {"Zr 4d": {"electrons_per_atom": 3.0, "centre_eV": -1.43, "lower_mark_eV": -4.0, "upper_mark_eV": -0.2}, "Pd 4d": {"electrons_per_atom": 9.1, "centre_eV": -4.27, "lower_mark_eV": -4.7, "upper_mark_eV": -3.3}, "Al 3p": {"electrons_per_atom": 2.3, "centre_eV": -1.97, "lower_mark_eV": -4.2, "upper_mark_eV": -0.5}}, "states_at_the_fermi_level_per_eV_per_atom": 0.99, "mean_states_per_eV_per_atom_in_ranges_from_the_fermi_level": {"−1.5 to 0 eV": 1.12, "−0.3 to 0 eV": 1.17, "0 to 0.3 eV": 0.81, "0 to 1.5 eV": 0.83}, "shares_at_the_fermi_level_percent": {"Zr 4d": 75, "Al 3p": 9, "Pd 4d": 2, "the rest": 15}, "states_at_the_fermi_level_per_eV_per_atom_of_its_element": {"Zr 4d": 1.11, "Pd 4d": 0.15, "Al 3p": 0.38}}, "structure": {"cell": {"a": 8.021, "c": 3.378}, "sites": [["Zr", "3f", 0.4024, 0, 0], ["Zr", "3g", 0.7337, 0, 0.5], ["Pd", "1a", 0, 0, 0], ["Al", "2d", "1/3", "2/3", 0.5]], "relaxed_in": "r²SCAN", "starting_structure": "a calculated one from the Alexandria database"}, "ground_state": {"method": "r²SCAN", "program": "our DFT code", "energy_above_hull_meV_per_atom": 22, "magnetic_order": "none"}, "notes_on_the_results": {"notes": ["Within 1.5 eV of the Fermi level the density of states, per eV and atom and averaged over about 0.1 eV, is highest (1.80) at −0.60 eV. It stays above half of that from −0.83 to −0.43 eV. Within 1.5 eV of the Fermi level it is lowest (0.57) at +0.65 eV."]}, "run_times": {"this_property": ["Our DFT code, r²SCAN single point with density of states (9 atoms, 275 k-points, 1,900-point k-mesh for the density of states): 23 s on 16 vCPUs (AMD EPYC)."]}}